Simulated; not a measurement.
{"formula": "CuRh2S4", "space_group": "Fd-3m", "property": "sound speeds, the Debye temperature, and rough estimates of the thermal conductivity", "method": {"name": "Christoffel's equation for sound, starting from the crystal as relaxed in LAK", "program": "VASP 6.6.1", "run_in": "LAK", "by_quantity": ["Debye temperature, longitudinal speed of sound, transverse speed of sound: LAK, from the elastic constants"], "in_general": "The elastic constants, from strained cells in the ground state's own method, give the speeds and the Debye temperature. Cahill's model gives the conductivity of a glass, and Slack's formula a rough one for the crystal, with no scattering calculated and the anharmonicity guessed from Poisson's ratio. In our test on 51 measured crystals, with r²SCAN's elastic constants, Slack's was typically off by a factor of 2.6, either way. The ground state's own program gives the stresses. Our own scripts fit the elastic constants to them, and apply the published formulas."}, "values": {"longitudinal_sound_speed_of_a_polycrystal_in_km/s": 5.27, "shear_sound_speed_of_a_polycrystal_in_km/s": 2.47, "Debye_mean_of_the_sound_speeds_in_km/s": 2.77, "highest_sound_speed_in_any_direction_in_km/s": 5.45, "lowest_sound_speed_in_any_direction_in_km/s": 2.3, "acoustic_impedance_of_a_polycrystal_in_MRayl": 28.0, "Debye_temperature_from_the_elastic_constants_in_K": 316, "least_lattice_thermal_conductivity_at_300_K_by_Cahill's_model_in_W/(m_K)": 0.76, "lattice_thermal_conductivity_at_300_K_by_Slack's_formula_in_W/(m_K)": null}, "structure": {"origin_choice": 2, "cell": {"a": 9.98}, "sites": [["Cu", "8a", 0.125, 0.125, 0.125], ["Rh", "16d", 0.5, 0.5, 0.5], ["S", "32e", 0.2593, 0.2593, 0.2593]], "relaxed_in": "LAK", "starting_structure": "a measured one from the Crystallography Open Database"}, "notes_on_the_results": {"notes": ["Sound, from the elastic constants by VASP's LAK: in a polycrystal 5.27 km/s lengthwise and 2.47 in shear, from a bulk modulus of 104 GPa, a shear modulus of 32.4 GPa and a density of 5.31 g/cm³. Its acoustic impedance is 28.0 MRayl.", "The three waves' speeds in km/s are 5.45, 2.30 and 2.30 along a. Over all directions they range from 2.30 to 5.45.", "Debye temperature: 316 K, from a mean speed of 2.77 km/s, which is over the single crystal's directions and weights the slowest waves most.", "Cahill's model gives 0.76 W/(m K) at 300 K for the conductivity that its lattice would have as a glass, which is roughly the least that it could have.", "In LAK it is a metal, whose electrons carry and scatter heat, so Slack's estimate is left out."]}, "run_times": {"this_calculation": ["The learned potential PET-OMat, finite-difference Hessian to precondition DFT's relaxation, 2 runs (14 atoms): 9 s each on 4 vCPUs (Intel Xeon).", "VASP, LAK relaxation in a fixed cell for the elastic constants, 2 runs (14 atoms, 8×8×8 k-mesh): 20 min (3 steps) and 24 min (6 steps) on 32 vCPUs (AMD EPYC).", "Together these used 23 vCPU-hours."]}}